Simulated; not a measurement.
{"formula": "PdSeO3", "space_group": "P2_1/m", "property": "Bader charges", "method": {"name": "r²SCAN+rVV10, with Bader's analysis of the density", "program": "our DFT code", "known_error": "In our tests on over 100 crystals, our DFT code's and VASP's mean charges of an element differed by 0.01 e in the median, and by about 0.3 e at most, in perchlorates, where our DFT code's match a calculation with all the electrons."}, "notes": ["Sites are numbered by element in the order of the structure's list, and are given only where an element's atoms differ by 0.05 e or more.", "A Bader charge is not an oxidation state: in a salt it's usually smaller, and in an alloy it also counts how the atoms share the space.", "Our own script averages the atoms' charges, and gives any maximum of the density on a bond between two like atoms of a non-metal or metalloid to those atoms.", "The remaining notes are on the crystal's structure and ground state.", "In our tests on compounds of Rh, Ir, Pd, Pt or Au with oxygen or a halogen, the gap in r²SCAN+rVV10 was typically 30 to 50% narrower than HSE06's, which may itself be too wide."], "structure": {"cell": {"a": 3.87, "b": 6.385, "c": 6.112, "beta": 96.4}, "sites": [["Pd", "2a", 0, 0, 0], ["Se", "2e", 0.4376, 0.25, 0.6696], ["O", "2e", 0.2926, 0.25, 0.9411], ["O", "4f", 0.2965, 0.5395, 0.2901]], "relaxed_in": "r²SCAN+rVV10", "starting_structure": "a measured one from the Crystallography Open Database"}, "values": {"mean_charges_e": {"Pd": 0.96, "Se": 2.07, "O": -1.01}, "charges_of_unlike_sites_e": {"O1": -0.96, "O2": -1.04}, "mean_basin_volumes_Å3": {"Pd": 17.9, "Se": 15.3, "O": 13.7}}, "ground_state": {"method": "r²SCAN+rVV10", "program": "our DFT code", "energy_above_hull_meV_per_atom": 5, "magnetic_order": "none"}, "run_times": {"this_property": ["Our DFT code, r²SCAN+rVV10 single point with Bader charges (10 atoms, 240 k-points): 16 s on 4 vCPUs (AMD EPYC)."]}}